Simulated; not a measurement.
{"formula": "K3Nb(O2)4", "space_group": "I-42m", "property": "phonon spectrum", "method": {"name": "harmonic phonons by finite displacements in r²SCAN", "program": "Our DFT code for the forces and phonopy 4.13 for the interpolation, with our own scripts for the force constants and sums", "known_error": "In our tests of r²SCAN, 11 of 136 crystals with a measured structure had an imaginary mode, and in 7 crystals whose lowest mode was at 20i to 73i cm⁻¹, VASP's lay within 9 cm⁻¹ of it."}, "notes": ["The force constants are from frozen waves at 4 distinct wavevectors, on a superlattice that is at least 12 Å across.", "The LO–TO splitting is from Born charges and ε∞ found by perturbation theory in our DFT code with r²SCAN.", "The zone's boundary is listed only where a wave doubles the cell.", "The dispersion's lines are in the reciprocal axes of the conventional cell, and run from Γ up to the wave that doubles the primitive cell. A point with * is interpolated, which is least sure for the lowest branches, and can make a real mode imaginary. At ζ = 0 the longitudinal modes have their shift for that direction.", "A negative frequency is an imaginary one.", "Wavevectors q are in the reciprocal axes of the conventional cell.", "The remaining notes are on the crystal's structure and ground state.", "In a wide-gap oxide of Ti, V, Nb, Ta, Mo or W, the gap in r²SCAN is typically 0 to 15% below the measured edge of absorption, by our tests."], "caution": "Some of these results are doubtful; see the notes after them.", "values": {"has_imaginary_modes": null, "highest_frequency_cm-1": 911, "optical_frequencies_at_gamma_cm-1": [44, 85, 85, 89, 92, 134, 136, 136, 148, 148, 174, 174, 202, 212, 212, 250, 260, 266, 303, 303, 313, 417, 417, 454, 522, 534, 534, 546, 582, 885, 885, 889, 911], "frequencies_at_zone_boundary_cm-1": {"q = (0, 0, 1)": [-7, 49, 49, 74, 74, 87, 94, 112, 115, 115, 137, 145, 145, 160, 160, 214, 218, 218, 246, 259, 282, 299, 299, 318, 412, 412, 452, 530, 554, 554, 555, 598, 887, 887, 892, 908], "q = (1/2, 1/2, 0)": [27, 58, 62, 76, 86, 94, 114, 117, 120, 122, 129, 130, 138, 155, 173, 214, 214, 216, 261, 266, 266, 297, 299, 321, 413, 419, 470, 523, 539, 549, 571, 584, 886, 889, 891, 910], "q = (1/2, 0, 1/2)": [53, 55, 65, 70, 87, 90, 110, 111, 115, 127, 132, 135, 147, 161, 164, 208, 212, 214, 254, 268, 270, 300, 303, 320, 410, 429, 456, 522, 543, 550, 553, 598, 887, 887, 892, 910]}, "dispersion_cm-1": {"(ζ, 0, 0)": {"ζ = 0": [0, 0, 0, 44, 85, 86, 89, 92, 134, 136, 139, 148, 173, 174, 188, 202, 212, 213, 250, 260, 266, 303, 309, 313, 417, 437, 454, 522, 534, 546, 582, 584, 885, 889, 893, 911], "ζ = 1/2*": [18, 53, 56, 73, 83, 88, 106, 118, 123, 126, 133, 142, 152, 152, 161, 208, 212, 216, 254, 267, 271, 300, 301, 319, 409, 429, 455, 523, 545, 550, 571, 587, 887, 890, 890, 909], "ζ = 1": [-7, 49, 49, 74, 74, 87, 94, 112, 115, 115, 137, 145, 145, 160, 160, 214, 218, 218, 246, 259, 282, 299, 299, 318, 412, 412, 452, 530, 554, 554, 555, 598, 887, 887, 892, 908]}, "(ζ, ζ, 0)": {"ζ = 0": [0, 0, 0, 44, 85, 86, 89, 92, 134, 136, 139, 148, 173, 174, 188, 202, 212, 213, 250, 260, 266, 303, 309, 313, 417, 437, 454, 522, 534, 546, 582, 584, 885, 889, 893, 911], "ζ = 1/4*": [31, 39, 54, 72, 79, 84, 102, 103, 132, 134, 137, 137, 153, 162, 175, 208, 212, 213, 260, 263, 264, 300, 304, 317, 418, 422, 464, 523, 537, 548, 578, 583, 885, 889, 892, 910], "ζ = 1/2": [27, 58, 62, 76, 86, 94, 114, 117, 120, 122, 129, 130, 138, 155, 173, 214, 214, 216, 261, 266, 266, 297, 299, 321, 413, 419, 470, 523, 539, 549, 571, 584, 886, 889, 891, 910]}, "(0, 0, ζ)": {"ζ = 0": [0, 0, 0, 81, 85, 85, 89, 92, 136, 136, 148, 148, 172, 174, 174, 202, 212, 212, 250, 266, 268, 303, 303, 313, 417, 417, 455, 522, 534, 534, 546, 618, 885, 885, 896, 911], "ζ = 1/2*": [34, 34, 57, 73, 73, 76, 93, 103, 129, 129, 141, 149, 149, 168, 168, 212, 214, 214, 247, 263, 276, 300, 300, 315, 415, 415, 454, 525, 544, 544, 552, 606, 886, 886, 893, 911], "ζ = 1": [-7, 49, 49, 74, 74, 87, 94, 112, 115, 115, 137, 145, 145, 160, 160, 214, 218, 218, 246, 259, 282, 299, 299, 318, 412, 412, 452, 530, 554, 554, 555, 598, 887, 887, 892, 908]}}, "density_of_states": {"bin_width_cm-1": 50, "percent_of_modes": [3, 15, 17, 6, 9, 11, 5, 0, 6, 3, 7, 6, 0, 0, 0, 0, 0, 8, 3], "percent_imaginary": "<0.1"}, "mean_frequency_cm-1": null, "zero_point_energy_meV_per_atom": null, "vibrational_entropy_J_per_K_mol_atoms": null, "isochoric_heat_capacity_J_per_K_mol_atoms": null}, "structure": {"cell": {"a": 6.814, "c": 7.749}, "sites": [["K", "2a", 0, 0, 0], ["K", "4d", 0, 0.5, 0.25], ["Nb", "2b", 0, 0, 0.5], ["O", "8i", 0.1402, 0.1402, 0.309], ["O", "8i", 0.2127, 0.2127, 0.478]], "relaxed_in": "r²SCAN", "starting_structure": "a calculated one from the Materials Project"}, "measured": ["The measured highest Raman-active phonon that isn't an LO mode is 840 cm⁻¹, at room temperature, by Raman scattering, on a powder (Haxhillazi, thesis, 2003).", "A measured frequency includes anharmonicity, which a harmonic one leaves out, and a mode that the measurement doesn't see can lie higher."], "ground_state": {"method": "r²SCAN", "program": "our DFT code", "energy_above_hull_meV_per_atom": 95, "magnetic_order": "none"}, "notes_on_the_results": {"notes": ["It isn't settled whether any mode is imaginary. The lowest calculated mode is 7i cm⁻¹ at the zone-boundary point q = (0, 0, 1). That mode's stiffness is within the calculation's noise of zero. It has 86% of its kinetic energy on K and 14% on O, and moves the atoms mostly along c. K moves furthest.", "The optical frequencies at Γ are without the shift of the longitudinal modes, which takes none above the highest.", "The sums over the modes don't count as values, since they need every mode to be real, which is in doubt. With every imaginary mode taken as a real one of the same size, the sums over the zone give a mean frequency of 322 cm⁻¹, a zero-point energy of 59.9 meV per atom, and at 298 K an entropy of 25.7 and a heat capacity of 19.7 J/(K·mol of atoms). The lowest gap in the spectrum runs from 188 to 202 cm⁻¹."]}, "run_times": {"this_property": ["Our DFT code, r²SCAN single point, 15 runs (12 atoms, 128 k-points): 12 to 25 s each on 4 vCPUs (AMD EPYC), summing to 5.2 min.", "Our DFT code, r²SCAN single point, 36 runs (24 atoms): from 9 s to 15 s (both of those: 64 k-points) on 16 vCPUs, summing to 7.7 min.", "Our DFT code, r²SCAN DFPT permittivity and Born charges with their ground state (12 atoms, 75 k-points, further k-points of its own for the field's response): 13 s on 16 vCPUs (AMD EPYC).", "phonopy, phonon spectrum and thermal properties from given force constants (12 atoms): 4 s on 4 vCPUs (AMD EPYC).", "phonopy, phonon density of states from given force constants (12 atoms): 3 s on 4 vCPUs (AMD EPYC).", "phonopy, phonon dispersion from given force constants (12 atoms): 2 s on 4 vCPUs (AMD EPYC).", "Together these used 2.5 vCPU-hours."]}}